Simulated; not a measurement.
{"material": "rutile TiO₂ with 1 La for Ti and 1 interstitial Li in 16 formula units, in the lowest arrangement found, stress-free", "wanted": "its permittivity, soft modes and gap, as a capacitor's dielectric", "series": ["rutile TiO₂ with 1 M for Ti and 1 interstitial Li in 16 formula units, in the lowest arrangement found, stress-free: M changes", "rutile TiO₂ with 1 La for Ti in 16 formula units, made neutral, in the lowest arrangement found, stress-free: what makes it neutral changes", "rutile TiO₂ with n times 1 La for Ti and 1 interstitial Li, in the lowest arrangement found, stress-free: the share changes"], "method": "Plane-wave PAW DFT in VASP 6.6.1 (a patched build, r10), at 0 K and without spin, in a neutral periodic cell, Ti₁₅LaLiO₃₂. It has a cutoff of 600 eV, mostly the GW potentials, a correction for Pulay stress, and 8 k-points, moved a quarter of a step off Γ. The learned potential PET-MAD relaxed all 5 distinct arrangements of the added and missing atoms. It then searched for distortions from 184 shaken starts, and PBEsol relaxed its lowest 2 minima and went on from the lowest. The arrangements had two searches, of which the second and longer favoured symmetric ones, and replaced the first only if PBEsol put it 3 meV per formula unit lower. Each functional relaxed the atoms and the lattice itself, and went on downhill wherever a vibration at Γ was unstable, alone or with a strain, whose stiffness was taken from the learned potential. So only distortions with this cell's period were tried. Force constants are by central differences: along all 144 directions in PBEsol, and along the soft and polar ones (21 in r²SCAN+rVV10 and 29 in the LDA) in the others, with PBEsol's between the rest. Optical permittivities and Born charges are by perturbation theory, which VASP doesn't have for meta-GGAs. So each permittivity that is labelled r²SCAN+rVV10 has that functional's structure and forces, but PBEsol's optical part and Born charges on that structure. For fields of 1 MV/cm, the atoms are relaxed at fixed strain under the field's forces on their zero-field Born charges, with the symmetry that the field leaves. Gaps are on a finer mesh through Γ. A hybrid's is for the r²SCAN+rVV10 structure, as PBEsol's gap there plus the hybrid's change from it on a coarse mesh. The dielectric-dependent hybrid is PBE0 with its share of exact exchange set to 1 over PBEsol's mean optical permittivity there.", "definitions": "Permittivities are relative and at fixed strain, for one domain with classical ions at 0 K, and have no part from moving walls, hopping defects or carriers. a, b and c are the conventional axes of the ideal rutile structure, as this cell deforms them. Where it shears them, values along a, b and c are along the three perpendicular directions that lie nearest to them. A mean is a third of the trace. A numerical range is for every force constant being 0.1 eV/Å² stiffer or softer, and a permittivity is given as over a value where a direction that carries a dipole is too flat to resolve. The permittivity between two fields is the change in electric displacement over the change in field, each applied to the relaxed cell. An axis's soft mode is the lowest transverse vibration that gives at least a tenth of the ions' permittivity along it, or else the one that gives most. Where several give about a tenth, a slight change in the forces can change which that is. A negative frequency is an imaginary one. A polar distortion is one that allows a polarisation which the ions on their ideal sites wouldn't, and may be only a dopant's off-centring. Shifts are from the nearest ideal sites, less the anions' mean shift. Their polarisation has no part from the electrons, and includes that of the atoms that move around a dopant or vacancy, which isn't ferroelectricity. Space groups hold within 0.012 Å, and coordinations are Hoppe's effective ones. A cell's framework is the bonds of the cations on Ti's sites, up to 1.3 times each one's mean length. The cell counts as its phase while it keeps most of the ideal framework's bonds, gains few others, and keeps roughly its shape, so it may be tilted, distorted, or rebuilt around a dopant.", "known_errors": ["Against measurements, where the first method is judged by marks that were set beforehand. In these checks alone, a cell with any polar distortion counts as having a 1/ε of 0, since none of the measured crystals is ferroelectric.", "1/ε of rutile, anatase, SnO₂ and GeO₂ at room temperature, in r²SCAN+rVV10, PBEsol and the LDA: 7 values are off by a mean 27%, 31% and 21%, or with signs −23%, −31% and −19% (mark 20%). That misses.", "1/ε of rutile, titanates and BaZrO₃ under 50 K, in r²SCAN+rVV10, PBEsol and the LDA: 6 values are off by a mean 32%, 49% and 31%, or with signs −27%, −49% and −2.7% (mark 20%). That misses.", "1/ε between undoped oxides or their axes, in r²SCAN+rVV10, PBEsol and the LDA: 20 changes are off by 23%, 24% and 26% of their mean size (mark 50%); the sign is right in 20, 20 and 20 of 20 (mark 80%). That passes. Scored again afterwards, with each polar cell's own permittivity: 20 changes are off by 24%, 26% and 26% of their mean size; the sign is right in 20, 19 and 20 of 20.", "1/ε with doping or alloying, in rutile, perovskites and MgO, where Al in rutile has only a sign, in r²SCAN+rVV10, PBEsol and the LDA: 7 changes are off by 132%, 122% and 136% of their mean size (mark 50%); the sign is right in 8, 5 and 7 of 10 (mark 80%). That misses. Scored again afterwards, with each polar cell's own permittivity: 7 changes are off by 62%, 72% and 63% of their mean size; the sign is right in 8, 6 and 7 of 10.", "SrTiO₃'s permittivity between ±1 MV/cm at room temperature, from a fit that is probably extrapolated, and which of two directions in rutile a field lowers more, in r²SCAN+rVV10, PBEsol and the LDA: 1 value is off by 39%, 54% and 17%, or with signs 39%, 54% and 17% (mark 30%); the sign is right in 1, 1 and 1 of 1 (mark 100%). That misses.", "Undoped oxides' soft modes at room temperature, in r²SCAN+rVV10, PBEsol and the LDA: 11 values are off by a mean 17%, 27% and 15%, or with signs −14%, −27% and −9% (mark 15%). That misses.", "Undoped oxides' lattice constants at room temperature, in r²SCAN+rVV10, PBEsol and the LDA: 12 values are off by a mean 0.2%, 0.3% and 1.2%, or with signs −0.2%, −0.3% and −1.2% (mark 0.5%). That passes.", "Undoped oxides' optical permittivity, which for the first method is PBEsol's on its structure, in r²SCAN+rVV10, PBEsol and the LDA: 7 values are off by a mean 15%, 16% and 15%, or with signs 15%, 16% and 15% (mark 10%). That misses.", "Undoped oxides' gaps, mostly optical ones, in HSE06, the dielectric-dependent hybrid, r²SCAN+rVV10, PBEsol and the LDA: 18 values are off by a mean 8%, 6%, 29%, 42% and 40%, or with signs −2.6%, 3.0%, −29%, −42% and −40% (mark 10%); 11 changes are off by 38%, 20%, 38%, 48% and 43% of their mean size (mark 50%); the sign is right in 10, 11, 10, 9 and 10 of 11 (mark 80%). That passes.", "Undoped rutile TiO₂ is much too soft here. Its permittivity in r²SCAN+rVV10 is about 270 along a and 440 along c, against a measured 90 and 167 at room temperature, and 115 and 251 at 4 K (Samara and Peercy). So it probably turns polar too readily with strain or dopants. In PBEsol even the stress-free crystal distorts, by its vibration at (½, ½, ¼), which the real one doesn't.", "A ferroelectric cell's permittivity is that of one frozen domain. So a dopant or strain that makes it more polar can lower it here, and yet raise it at room temperature, by bringing the Curie point nearer. No such permittivity has a check against measurements.", "A finer k-mesh moved a soft mode's force constant by up to 0.1 eV/Å² in rutile, anatase and SrTiO₃, which is about 3% of a permittivity of 100, and 30% of one of 1,000. Equivalent axes can differ by as much. Four cases were repeated whole on finer meshes, which moved their gaps by under 1%.", "In the first 63 repeats in Quantum ESPRESSO, with other potentials, PBEsol's 1/ε differed by a median 3%. Soft crystals differed more: KTaO₃'s permittivity was about 330 here and 2,500 there, and BaO's 109 and 75.", "A doped cell is one arrangement, and not an average over them. So the arrangement, and the cell's shape, can decide the sign of a change, and of a trend with the share.", "The learned potential slightly favours polar forms. Of the first 135 cells that were searched again from another seed, two ended lower, by 1 and 4 meV per formula unit. "], "doubts": ["Some of these results are doubtful; see the notes after them."], "mean_static_permittivity": {"r²SCAN+rVV10": 132, "LDA": 129}, "principal_static_permittivities": {"r²SCAN+rVV10": [89.2, 103, 205], "LDA": [93.5, 96.8, 196]}, "optical_permittivity_along_a_b_c": {"LDA": [6.78, 6.82, 8.04]}, "soft_mode_along_a_b_c_per_cm": {"r²SCAN+rVV10": [53, 157, 53], "LDA": [117, 142, 82]}, "its_share_of_the_ions'_permittivity": {"r²SCAN+rVV10": [0.28, 0.13, 0.17], "LDA": [0.12, 0.14, 0.15]}, "gap_eV": {"r²SCAN+rVV10": 2.43, "LDA": 2.01, "HSE06": 3.58, "dielectric-dependent hybrid": 3.32}, "dielectric-dependent_hybrid's_share_of_exact_exchange": 0.142, "space_group": {"r²SCAN+rVV10": "P1, whose arrangement is itself polar", "PBEsol": "P1, whose arrangement is itself polar", "LDA": "P1, whose arrangement is itself polar"}, "a_b_c_A": {"r²SCAN+rVV10": [4.634, 4.684, 3.004], "LDA": [4.59, 4.636, 2.973]}, "angles_deg": {"r²SCAN+rVV10": [90.0, 89.9, 90.9], "LDA": [90.1, 89.9, 90.7]}, "volume_per_formula_unit_A3": {"r²SCAN+rVV10": 32.6, "LDA": 31.62}, "mean_polar_shift_of_Ti_along_a_b_c_A": {"r²SCAN+rVV10": [-0.025, 0.024, 0.006], "LDA": [-0.019, 0.015, 0.006]}, "polarisation_of_the_ions'_shifts_by_formal_charges_uC_per_cm2": {"r²SCAN+rVV10": 7.5, "LDA": 6.6}, "what_explains_them_in_r²SCAN+rVV10": {"by_element": {"Ti": {"mean_bond_A": 1.947, "shortest_bond_A": 1.8, "coordination": 5.5, "largest_shift_A": 0.28}, "La": {"mean_bond_A": 2.318, "shortest_bond_A": 2.238, "coordination": 6.1, "largest_shift_A": 0.43}, "O": {"largest_shift_A": 0.55}, "Li": {"mean_bond_A": 1.928, "shortest_bond_A": 1.847, "coordination": 4.9, "largest_shift_A": 0.28}}, "framework's_bonds": {"ideal": 96, "lost": 0, "new": 2}, "valence_edge": {"over_the_mean_potential_at_the_oxygen_cores_eV": 122.64, "elements'_shares": {"O": 0.98}}, "conduction_edge": {"over_the_mean_potential_at_the_oxygen_cores_eV": 125.07, "elements'_shares": {"Ti": 0.94, "O": 0.06}}}, "changes": {"from": "rutile TiO₂, stress-free", "1000 over the mean static permittivity": {"r²SCAN+rVV10": 4.5, "LDA": 3.7, "methods_agree_on_the_sign": "yes"}, "the permittivity between fields of ±1 MV/cm along the most polarisable axis": {"r²SCAN+rVV10": -116.0, "LDA": -79.0, "methods_agree_on_the_sign": "yes"}, "the gap, in eV": {"r²SCAN+rVV10": 0.22, "LDA": 0.17, "HSE06": 0.18, "dielectric-dependent hybrid": 0.32, "methods_agree_on_the_sign": "yes"}}, "r²SCAN+rVV10_structure": {"cell_A": [[4.602, 4.647, 6.01], [4.595, 4.649, -6.006], [-4.674, 4.721, -6.012]], "fractional_positions": {"Ti": "0.1372 0.3710 0.0111; 0.0138 0.0099 0.0092; 0.4026 0.1190 0.0227; 0.1336 0.8622 0.5018; 0.0055 0.4800 0.5200; 0.3641 0.6158 0.4912; 0.2298 0.2391 0.4958; 0.6069 0.4093 0.4600; 0.4875 0.9961 0.5078; 0.2513 0.7542 0.0012; 0.6327 0.8469 0.0341; 0.4940 0.5132 0.9654; 0.8893 0.6340 0.0140; 0.7693 0.2618 0.0007; 0.7582 0.7312 0.5209", "La": "0.8407 0.0948 0.4987", "O": "0.1054 0.0882 0.4875; 0.2119 0.2694 0.6891; 0.4545 0.0206 0.6906; 0.0234 0.4738 0.3013; 0.0996 0.6011 0.9971; 0.2703 0.2257 0.2969; 0.1687 0.1465 0.0153; 0.3435 0.3567 0.9869; 0.5956 0.0981 0.9846; 0.0509 0.9656 0.8369; 0.2800 0.7321 0.8019; 0.1589 0.6396 0.5066; 0.3518 0.8451 0.4944; 0.5286 0.4810 0.7920; 0.2242 0.7675 0.2033; 0.4041 0.3973 0.5121; 0.5910 0.6088 0.4927; 0.7944 0.2237 0.8160; 0.4721 0.5334 0.1855; 0.6053 0.1779 0.5133; 0.8318 0.3685 0.4935; 0.7041 0.2987 0.1572; 0.9760 0.0307 0.1964; 0.7304 0.7980 0.6839; 0.9708 0.5139 0.7012; 0.5487 0.9906 0.3071; 0.4094 0.9000 0.0178; 0.7745 0.7150 0.3050; 0.6560 0.6544 0.9931; 0.8410 0.8544 0.9953; 0.9044 0.4123 0.9952; 0.9287 0.8469 0.5025", "Li": "0.5987 0.1510 0.7432"}}, "notes_on_the_results": {"doubts": ["The rutile cell is partly rebuilt, since its framework has 2 bonds that the ideal phase lacks.", "In PBEsol a vibration that carries a dipole is so soft that the static permittivity along c (the most polarisable axis in PBEsol) is uncertain by more than 20%.", "In PBEsol the cell is polar, so its permittivity may be a frozen ferroelectric's, and far from that at room temperature."]}, "run_times": ["a search with the learned potential PET-MAD, 2 runs (49 atoms): 335 to 339 s each on 16 vCPUs (Intel Xeon).", "a search with the learned potential PET-MAD, 2 runs (49 atoms): 439 to 452 s each on 32 vCPUs (AMD EPYC, Intel Xeon).", "PBEsol relaxation in VASP, 7 runs (49 atoms): 416 to 1,243 s each on 32 vCPUs (AMD EPYC, Intel Xeon).", "PBEsol forces on displaced atoms in VASP, 36 runs (49 atoms): 1,145 to 3,417 s each on 32 vCPUs (AMD EPYC, Intel Xeon).", "r²SCAN+rVV10 relaxation in VASP, 5 runs (49 atoms): 775 to 1,905 s each on 32 vCPUs (AMD EPYC, Intel Xeon).", "PBEsol permittivity and Born charges by perturbation theory in VASP, 3 runs (49 atoms): 2,002 to 4,644 s each on 32 vCPUs (AMD EPYC).", "r²SCAN+rVV10 forces on displaced atoms in VASP, 20 runs (49 atoms): 778 to 2,117 s each on 32 vCPUs (AMD EPYC, Intel Xeon).", "r²SCAN+rVV10 relaxation under constant forces in VASP, 6 runs (49 atoms): 1,444 to 2,628 s each on 32 vCPUs (AMD EPYC).", "r²SCAN+rVV10 levels on a fine mesh in VASP (49 atoms): 1,367 s on 32 vCPUs (AMD EPYC).", "PBEsol relaxation under constant forces in VASP, 3 runs (49 atoms): 709 to 1,245 s each on 32 vCPUs (AMD EPYC, Intel Xeon).", "PBEsol levels on a fine mesh in VASP, 3 runs (49 atoms): 1,097 to 1,122 s each on 32 vCPUs (AMD EPYC).", "LDA relaxation in VASP, 3 runs (49 atoms): 292 to 1,314 s each on 32 vCPUs (AMD EPYC, Intel Xeon).", "LDA forces on displaced atoms in VASP, 11 runs (49 atoms): 450 to 2,676 s each on 32 vCPUs (AMD EPYC).", "LDA permittivity and Born charges by perturbation theory in VASP (49 atoms): 5,475 s on 32 vCPUs (AMD EPYC).", "LDA relaxation under constant forces in VASP, 3 runs (49 atoms): 326 to 1,206 s each on 32 vCPUs (AMD EPYC).", "LDA levels on a fine mesh in VASP (49 atoms): 1,171 s on 32 vCPUs (AMD EPYC).", "HSE06 single point in VASP, 2 runs (49 atoms): 1,868 to 2,382 s each on 32 vCPUs (AMD EPYC).", "dielectric-dependent hybrid single point in VASP (49 atoms): 2,176 s on 32 vCPUs (AMD EPYC)."]}